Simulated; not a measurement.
{"formula": "C13H14N2O3", "space_group": "P2_1", "property": "relaxed structure and formation energy", "method": {"name": "r²SCAN+rVV10", "program": "dft", "known_error": "On molecular and organic crystals with hydrogen in our tests, none with a Hubbard U, it put 14 formation energies 0.1 eV per atom below their measured enthalpies, and made volumes 5% too small, on average. Its competing phases and elements may have used any of our builds. Put on one zero, their energies agreed within 0.13 meV per atom in nine of ten, but about one magnetic run in fifty ended in another state."}, "notes": ["The hull is built from a list of measured and predicted phases of these elements, in the same method. Most of those were relaxed by a learned potential and then loosely by DFT, which in a few left the potential's cell as it was.", "The formation energy leaves out zero-point energy, which matters with so much hydrogen.", "The cohesive energy is relative to free atoms, and not to free molecules.", "An organic compound can lie far above the hull and still keep, since its bonds change only over high barriers.", "The groups are judged by their atoms' distances, and leave out bonds to metals.", "A label such as C1 counts that element's sites, in the structure's order.", "The formation energy is relative to graphite, H₂ molecules, O₂ molecules and N₂ molecules.", "Our list of phases has no other structure of this formula, so none was compared.", "In a crystal of molecules, the gap in r²SCAN+rVV10 was typically 35 to 45% narrower than by G₀W₀ in our tests."], "structure": {"cell": {"a": 6.217, "b": 11.472, "c": 8.486, "beta": 98.16}, "sites": [["C", "2a", 0.0055, 0, 0.0736], ["C", "2a", 0.0364, 0.1532, 0.8835], ["C", "2a", 0.1269, 0.0874, 0.0141], ["C", "2a", 0.1691, 0.1946, 0.463], ["C", "2a", 0.1747, 0.6296, 0.1848], ["C", "2a", 0.2056, 0.4769, -0.0015], ["C", "2a", 0.233, 0.8139, 0.8135], ["C", "2a", 0.2976, 0.542, 0.1292], ["C", "2a", 0.3121, 0.8652, 0.541], ["C", "2a", 0.3748, 0.4462, 0.5827], ["C", "2a", 0.3684, 0.2547, 0.4319], ["C", "2a", 0.4246, 0.7709, 0.2977], ["C", "2a", 0.4991, 0.336, 0.5495], ["H", "2a", 0.0535, 0.2577, 0.4984], ["H", "2a", 0.0746, 0.9506, 0.1778], ["H", "2a", 0.1274, 0.2224, 0.8367], ["H", "2a", 0.096, 0.1463, 0.3586], ["H", "2a", 0.0867, 0.8644, 0.7748], ["H", "2a", 0.1896, 0.7259, 0.8462], ["H", "2a", 0.2047, 0.1321, 0.5606], ["H", "2a", 0.2386, 0.4248, 0.645], ["H", "2a", 0.2902, 0.1072, 0.0707], ["H", "2a", 0.3001, 0.4088, 0.9525], ["H", "2a", 0.3104, 0.489, 0.4712], ["H", "2a", 0.326, 0.855, 0.9173], ["H", "2a", 0.463, 0.5268, 0.1852], ["H", "2a", 0.4839, 0.5062, 0.6551], ["O", "2a", 0.1548, 0.9267, 0.4964], ["O", "2a", 0.2615, 0.6965, 0.3175], ["O", "2a", 0.5004, 0.7814, 0.1757], ["N", "2a", 0.3581, 0.8098, 0.6831], ["N", "2a", 0.452, 0.244, 0.3025]], "relaxed_in": "r²SCAN+rVV10", "before_relaxation": {"source": "a measured one from the Crystallography Open Database", "space_group": "P2_1", "cell": {"a": 6.277, "b": 11.771, "c": 8.703, "beta": 97.83}, "sites": [["C", "2a", 0.0014, 0, 0.0617], ["C", "2a", 0.0111, 0.1514, 0.8786], ["C", "2a", 0.1078, 0.0894, 0.004], ["C", "2a", 0.1615, 0.1762, 0.4715], ["C", "2a", 0.193, 0.6217, 0.1861], ["C", "2a", 0.202, 0.4708, 0.0059], ["C", "2a", 0.2533, 0.797, 0.8052], ["C", "2a", 0.3013, 0.5326, 0.1318], ["C", "2a", 0.3318, 0.8492, 0.5393], ["C", "2a", 0.355, 0.4271, 0.578], ["C", "2a", 0.3567, 0.2373, 0.4391], ["C", "2a", 0.4355, 0.7617, 0.297], ["C", "2a", 0.482, 0.32, 0.5507], ["H", "2a", 0.0564, 0.231, 0.5005], ["H", "2a", 0.0688, 0.9584, 0.1486], ["H", "2a", 0.084, 0.213, 0.8382], ["H", "2a", 0.0991, 0.1347, 0.3785], ["H", "2a", 0.1395, 0.8543, 0.785], ["H", "2a", 0.1885, 0.7224, 0.8174], ["H", "2a", 0.1998, 0.1225, 0.5568], ["H", "2a", 0.2306, 0.4067, 0.6292], ["H", "2a", 0.2489, 0.1087, 0.0508], ["H", "2a", 0.2744, 0.4085, 0.9667], ["H", "2a", 0.3054, 0.4636, 0.4784], ["H", "2a", 0.3482, 0.8167, 0.9004], ["H", "2a", 0.442, 0.5134, 0.1793], ["H", "2a", 0.4474, 0.4798, 0.6441], ["O", "2a", 0.1791, 0.9099, 0.4985], ["O", "2a", 0.2884, 0.6819, 0.3184], ["O", "2a", 0.4952, 0.7806, 0.1759], ["N", "2a", 0.3765, 0.7937, 0.6765], ["N", "2a", 0.4383, 0.2258, 0.3126]]}}, "values": {"formation_energy_eV_per_atom": -0.194, "energy_above_hull_meV_per_atom": 222, "cohesive_energy_eV_per_atom": 4.91, "band_gap_eV": 3.75, "gap_is_direct": false, "least_direct_gap_eV": 3.77, "density_g_per_cm3": 1.37, "volume_Å3_per_atom": 9.36, "magnetic_order": "none", "covalent_groups_of_non_metals_per_formula_unit": {"C13H14N2O3": 1}, "dimensions_of_bonding": 0, "is_polar": true, "nearest_neighbours_Å": {"C–H": 1.08, "C–O": 1.2, "C–N": 1.29, "C–C": 1.38}, "neighbours": {"C1, C2, C3, C6 and C8": "1 H at 1.08 to 1.09 Å and 2 C at 1.38 to 1.39 Å (C–C–C 119 to 120°)", "C4 and C10": "3 H at 1.09 Å and 1 C at 1.47 to 1.53 Å", "C5": "2 C at 1.38 Å and 1 O at 1.41 Å", "C7": "3 H at 1.09 Å and 1 N at 1.44 Å", "C9": "1 O at 1.22 Å, 1 N at 1.36 Å (O–C–N 127°) and 1 C at 1.53 Å", "C11": "1 N at 1.29 Å and 2 C at 1.47 and 1.51 Å", "C12": "2 O at 1.20 and 1.35 Å (124° apart) and 1 C at 1.51 Å", "C13": "4 C (2 at 1.51 and 2 at 1.53 Å)", "H1, H2, H3, H4, H5, H6, H7, H8, H9, H10, H11, H12, H13 and H14": "1 C at 1.08 to 1.09 Å", "O1 and O3": "1 C at 1.20 to 1.22 Å", "O2": "2 C at 1.35 and 1.41 Å (117° apart)", "N1": "2 C at 1.36 and 1.44 Å and 1 N at 1.39 Å", "N2": "1 C at 1.29 Å and 1 N at 1.39 Å (C–N–N 108°)"}, "lowest_mixture_of_other_formulas": [{"formula": "NH3·H2O", "space_group": "Pbca", "share_of_atoms": 0.438, "formation_energy_eV_per_atom": -0.675}, {"formula": "C", "share_of_atoms": 0.391}, {"formula": "H2O", "space_group": "R-3", "share_of_atoms": 0.094, "formation_energy_eV_per_atom": -1.067, "structure_is_from": "the Materials Project"}, {"formula": "CH4", "space_group": "I-43m", "share_of_atoms": 0.078, "formation_energy_eV_per_atom": -0.258, "structure_is_from": "the Materials Project"}], "energy_above_that_mixture_meV_per_atom": 222}, "measured": ["Measured at 173 K: a = 6.277 Å, b = 11.771 Å, c = 8.703 Å and β = 97.83° (Gould et al., Chemical Science, 2014; COD 1516813). The relaxed volume is 6.0% smaller. In the measured cell, the relaxed fractional coordinates put every atom but H within 0.21 Å of its measured place, and every H within 0.39 Å. A measured place of H is often rough, above all where it was found with X-rays, which hardly see H and put it too near the atom that it is bonded to."], "notes_on_the_results": {"notes": ["DFT reaches this structure both by itself and after a learned potential has taken the relaxation's first steps. No distortion of lower symmetry was looked for, except any that an order of spins or orbitals brings, so the crystal may be unstable against one.", "Its volume ends 6% smaller than in the measured structure from which it began. The calculation leaves out thermal and zero-point expansion.", "The strongest bonds, judged by their lengths, form separate C₁₃H₁₄O₃N₂ groups, and the shortest contact between those is H–O at 2.29 Å. Between atoms other than H it is C–O at 3.09 Å.", "No moments survive from a start with parallel spins.", "The band gap is indirect, from the zone-boundary point k = (0.5, 0, 0) to the zone-boundary point k = (0, 0, 0.5). The least direct gap lies at the zone-boundary point k = (0, 0, 0.5). Here k is in the reciprocal axes of the conventional cell."]}, "run_times": {"relaxation_and_ground_state": ["The learned potential PET-MAD, first guess at the structure, which DFT may not use (64 atoms): 50 s on 4 vCPUs (AMD EPYC).", "r²SCAN+rVV10 single point, 2 runs (64 atoms, 20 k-points, spin-polarised): 22 to 64 s each on 16 vCPUs (Intel Xeon).", "r²SCAN+rVV10 relaxation, 3 runs (64 atoms): from 34 s (72 k-points, 2 steps) to 63 s (20 k-points, 15 steps) on 16 vCPUs (Intel Xeon), summing to 2.2 min.", "r²SCAN+rVV10 single point with band energies, 2 runs (64 atoms, 20 k-points): 30 s (bands at 40 k-points) and 44 s (bands at 64 k-points) on 16 vCPUs (Intel Xeon).", "Together these used 82 vCPU-minutes."]}}